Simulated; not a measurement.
{"formula": "BaAl2(P2O7)2", "space_group": "P-1", "property": "point defect", "of": {"defect": "F on O's site", "site": ["O", "2i", 0.2259, 0.6382, 0.9772]}, "method": {"name": "r²SCAN supercell at one k-point, searched from several starting structures in PBEsol, corrected for its size, and set against HSE06's band edges", "program": "VASP 6.6.1, with our DFT code for the band edges and the permittivity, and pydefect 0.10.1 for the correction"}, "notes": ["The remaining notes are on the crystal's structure and ground state.", "The gap in r²SCAN is typically 20 to 30% too narrow, by our tests."], "caution": "Some of these results are doubtful; see the notes after them.", "structure": {"cell": {"a": 6.041, "b": 6.088, "c": 7.778, "alpha": 96.59, "beta": 102.3, "gamma": 104.67}, "sites": [["Ba", "1a", 0, 0, 0], ["Al", "2i", 0.3775, 0.6907, 0.2293], ["P", "2i", 0.1808, 0.4648, 0.8073], ["P", "2i", 0.4881, 0.2444, 0.3372], ["O", "2i", 0.0747, 0.6762, 0.2627], ["O", "2i", 0.2259, 0.6382, 0.9772], ["O", "2i", 0.2464, 0.6144, 0.6593], ["O", "2i", 0.3238, 0.3692, 0.2371], ["O", "2i", 0.3328, 0.3001, 0.8288], ["O", "2i", 0.4293, 0.0077, 0.2225], ["O", "2i", 0.4789, 0.2409, 0.5271]], "relaxed_in": "r²SCAN", "starting_structure": "a guess, made by putting other elements into another crystal's structure, and relaxing or resizing it with learned potentials"}, "values": {"host_band_gap_eV": 7.47, "stable_charges": [1, -1], "transition_levels": [{"charges": "+1/-1", "above_valence_band_eV": 4.09, "below_conduction_band_eV": 3.38}], "formation_energy_with_fermi_level_at_valence_band_top_eV": {"+1": -2.52, "0": 1.97, "-1": 5.67}, "formation_energy_with_fermi_level_in_mid_gap_eV": 1.22, "growth_for_these_energies": {"favours_the_defect": "most", "chemical_potentials_from_elements_at_0_K_eV": {"F": -3.6, "O": -3.16}, "in_equilibrium_with": ["elemental P", "solid BaAlF₅ from the Materials Project", "solid AlP₃O₉ from the Materials Project"]}, "capture_of_a_carrier": {"charge_before": 0, "captures": "electron", "zero_phonon_line_eV": 3.78, "relaxation_energy_eV": 2.1, "mean_phonon_energy_meV": 84, "huang_rhys_factor": null, "classical_barrier_to_nonradiative_capture_eV": 0.34, "emission_peak_if_radiative_eV": 1.68, "emission_width_at_300_K_eV": 1.03}}, "ground_state": {"method": "r²SCAN", "program": "our DFT code", "energy_above_hull_meV_per_atom": 0, "magnetic_order": "none"}, "notes_on_the_results": {"notes": ["Charges from +1 to −1 were calculated, in a supercell of 84 atoms whose images lie 9.6 Å apart. There, at one mean-value k-point, away from Γ, VASP relaxed 13 defect structures with PBEsol, and then, with r²SCAN, the best at each charge that the defect held. A relaxation stops, often at its first step in the second functional, once it is predicted to gain under 4 meV more in the first or 8 meV in the second, and that gain is counted. One that runs out of steps may have up to 50 meV left. The size correction (after Kumagai and Oba) uses a static permittivity of 5.5 to 7.7 by axis. Of three sites it is on the one that is lowest at a charge of +1, by 0.05 and 0.20 eV in PBEsol. Its other charges were started only there, and on another site its levels may differ. Of the seven sites that O has, only three were calculated.", "Aligned by the mean electrostatic potential, HSE06's valence-band top lies 0.88 eV below r²SCAN's, and its conduction-band bottom 0.27 eV above r²SCAN's, whose gap is 6.32 eV with the supercell's settings. Unless it is said below, a deep level stays put while those edges move, so its depth changes by that edge's shift.", "The level (+1/−1) takes more than one electron at once (negative U), and there the charge 0 lies 0.40 eV higher.", "At a charge of +1, it has 1 P at 1.60 Å, where O had 1 P at 1.52 Å and 1 Al at 1.93 Å (of which 1 Al is now 2.44 Å away), and lies 0.3 Å off the site. At a charge of −1, it has 1 Al at 1.76 Å and 1 Ba at 2.56 Å, where O had 1 P at 1.52 Å and 1 Al at 1.93 Å (of which 1 P is now 3.19 Å away), and one P atom has moved 1.5 Å away from the defect's site.", "At a charge of 0 the defect can capture an electron from the conduction-band bottom, which frees 3.78 eV. The atoms then move, by 5.5 amu^½ Å in mass-weighted distance, and give 2.10 eV to phonons, so the emission peaks at 1.68 eV. Of that relaxation, 0.39 eV is the correction for the cell's size, mostly for the ions' polarisation beyond it. The motion and its forces are only those within the cell. By the forces that set off that motion, the phonons' mean energy is 84 meV, and so the Huang–Rhys factor is 25. That makes the band 0.99 eV wide at half its height in the cold, and 1.03 eV at 300 K. The two states' parabolas cross 0.34 eV up, which is the classical barrier to capture without light. Any error in HSE06's gap passes into these energies. This capture is at the level (0/−1), 3.70 eV above the valence-band top and 3.78 eV below the conduction-band bottom. That isn't among the levels above, since the state at a charge of 0 misses being stable by 0.40 eV where it comes nearest. In that state, with one unpaired electron and 45% of the atoms' spin on one P, it has 1 Al at 1.77 Å and 1 Ba at 2.64 Å, where O had 1 P at 1.52 Å and 1 Al at 1.93 Å (of which 1 P is now 2.83 Å away), and one P atom has moved 1.2 Å away from the defect's site. Stiff modes rule the phonons' mean energy, and far softer ones the atoms' motion, so that Huang–Rhys factor can't be trusted. The electron is taken from its band's edge, though by this method it first traps itself in this crystal, by 0.94 eV, which would lower the zero-phonon line by as much. In our tests in GaN, this method's emission peaks were 0.15 to 0.9 eV too low.", "F₂ and O₂ are taken as no richer than at 1000 K and 1 bar, and all else is at 0 K. With the Fermi level less than 2.52 eV above the valence-band top, or less than 1.81 eV below the conduction-band bottom, its energy is below zero, so it would form until it had pushed the Fermi level back.", "Only the nearest neighbours are listed, so longer bonds may be left out. HSE06 often makes so wide a gap too narrow, by a few tenths of an eV or, in the widest, by over 2 eV, so levels may lie further from one edge or both than is given, and one just inside the true gap may be missed. The edges' error also passes into the formation energies of charged states, and of those with a shallow or localised carrier."], "on_the_method": {"known_error": "Twenty donors' levels were 0.15 eV from measured ones on average, but the seven deeper than 0.1 eV were 0.4 off and the worst 1.4; formation energies were 0.5 eV off for Schottky and Frenkel pairs, nearly all in halides, and a like calculation of neutral oxygen vacancies was 0.8 eV off."}}, "run_times": {"this_property": ["Our DFT code, r²SCAN single point (21 atoms, 45 k-points): 14 s on 4 vCPUs (AMD EPYC).", "Our DFT code, HSE06 single point with band energies (21 atoms, 18 k-points, bands at 2 k-points): 75 s on 16 vCPUs (AMD EPYC).", "Our DFT code, r²SCAN single point with band energies (21 atoms, 80 k-points, bands at 4 k-points): 8 s on 16 vCPUs (AMD EPYC).", "Our DFT code, r²SCAN DFPT Γ-point phonons, permittivity and Born charges with their ground state (21 atoms, 45 k-points, further k-points of its own for the field's response): 46 s on 16 vCPUs (AMD EPYC).", "pydefect, finite-size charge corrections, 14 runs: 2 to 3 s each on 4 vCPUs (AMD EPYC), summing to 34 s.", "Its runs, timed or not, include those on the perfect crystal, and any on an element, but not those behind its hull of competing phases."]}}